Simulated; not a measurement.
{"formula": "Th3Pd4", "space_group": "R-3", "property": "relaxed structure and formation energy", "method": {"name": "r²SCAN", "program": "our DFT code", "known_error": "On alloys and other crystals with few anions or none in our tests, it missed measured formation enthalpies by 0.05 eV per atom and volumes by 1.5% on average. Its competing phases and elements may have used any of our builds. Put on one zero, their energies agreed within 0.13 meV per atom in nine of ten, but about one magnetic run in fifty ended in another state."}, "notes": ["A learned potential took the relaxation's first steps, and DFT finished it. No distortion of lower symmetry was looked for, except any that an order of spins or orbitals brings, so the crystal may be unstable against one.", "The values with spin–orbit coupling rest on a further run, with no atom moved. All the others leave it out. In our tests on ThN and ThTe, the coupling raised the formation energy by 0.01 eV per atom in our DFT code, but by 0.06 and 0.03 in VASP.", "The hull is built from a list of measured and predicted phases of these elements, in the same method. Most of those were relaxed by a learned potential and then loosely by DFT, which in a few left the potential's cell as it was.", "In our tests the cohesive energies of 22 transition metals missed by 0.4 eV per atom on average, and a compound carries its elements' errors in proportion.", "In our tests the cohesive energies of Th to Cm missed by up to 1 eV per atom.", "The states at the Fermi level are averaged over about 0.1 eV.", "A label such as Pd1 counts that element's sites, in the structure's order.", "The formation energy is relative to fcc Th and fcc Pd (ferromagnetic in r²SCAN, unlike the real metal; the moments lower that metal by about 10 meV per Pd atom).", "Our list of phases has no other structure of this formula, so none was compared.", "Thorium has no stable isotope, so this crystal is radioactive."], "structure": {"cell": {"a": 13.847, "c": 5.756}, "sites": [["Th", "18f", 0.0403, 0.2094, 0.2374], ["Pd", "3a", 0, 0, 0], ["Pd", "3b", 0, 0, 0.5], ["Pd", "18f", 0.0515, 0.4443, 0.3794]], "relaxed_in": "r²SCAN", "before_relaxation": {"source": "a calculated one from the Materials Project", "space_group": "R-3", "cell": {"a": 13.838, "c": 5.773}, "sites": [["Th", "18f", 0.0405, 0.2097, 0.2367], ["Pd", "3a", 0, 0, 0], ["Pd", "3b", 0, 0, 0.5], ["Pd", "18f", 0.0524, 0.4447, 0.3801]]}}, "values": {"formation_energy_eV_per_atom": -0.824, "energy_above_hull_meV_per_atom": 10, "cohesive_energy_eV_per_atom": 5.71, "band_gap_eV": 0.0, "states_at_fermi_level_per_eV_per_atom": 0.69, "unenhanced_sommerfeld_coefficient_mJ_per_K2_per_mol_of_atoms": 1.62, "density_g_per_cm3": 11.69, "volume_Å3_per_atom": 22.76, "magnetic_order": "none", "formation_energy_with_spin_orbit_eV_per_atom": -0.84, "band_gap_with_spin_orbit_eV": 0.0, "states_at_fermi_level_with_spin_orbit_per_eV_per_atom": 0.67, "dimensions_of_bonding": 3, "is_polar": false, "nearest_neighbours_Å": {"Pd–Pd": 2.88, "Th–Pd": 2.88}, "neighbours": {"Th": "9 Pd at 2.88 to 3.34 Å and 3 Th (1 at 3.64 and 2 at 3.82 Å)", "Pd1": "2 Pd at 2.88 Å and 6 Th at 2.99 Å", "Pd2": "2 Pd at 2.88 Å and 6 Th at 3.06 Å", "Pd3": "7 Th at 2.88 to 3.34 Å and 3 Pd (1 at 2.92 and 2 at 3.00 Å)"}, "lowest_mixture_of_other_formulas": [{"formula": "Th3Pd5", "space_group": "P-62m", "share_of_atoms": 0.571, "formation_energy_eV_per_atom": -0.886}, {"formula": "ThPd", "space_group": "Pnma", "share_of_atoms": 0.429, "formation_energy_eV_per_atom": -0.765, "structure_is_from": "the Materials Project"}], "energy_above_that_mixture_meV_per_atom": 10}, "notes_on_the_results": {"notes": ["No lower state came from starting with parallel or opposed spins."]}, "run_times": {"relaxation_and_ground_state": ["Our DFT code, r²SCAN single point, 3 runs (14 atoms): from 16 s (112 k-points, light settings) to 29 s (32 k-points, spin-polarised) on 4 vCPUs (AMD EPYC), summing to 65 s.", "Our DFT code, r²SCAN single point, 9 runs: from 10 s (14 atoms, 112 k-points, spin-polarised, light settings) to 42 s (28 atoms, 56 k-points, spin-polarised, light settings) on 16 vCPUs (AMD EPYC), summing to 3.1 min.", "Our DFT code, r²SCAN relaxation (14 atoms, 135 k-points, 6 steps): 20 s on 16 vCPUs (AMD EPYC).", "Our DFT code, r²SCAN single point with band energies (14 atoms, 175 k-points, bands at 154 k-points): 31 s on 16 vCPUs (AMD EPYC).", "Our DFT code, r²SCAN single point with density of states (14 atoms, 80 k-points, 640-point k-mesh for the density of states): 18 s on 16 vCPUs (AMD EPYC).", "Our DFT code, r²SCAN+SOC single point with density of states (14 atoms, 80 k-points, 640-point k-mesh for the density of states): 60 s on 16 vCPUs (AMD EPYC).", "Together these used 89 vCPU-minutes."]}}